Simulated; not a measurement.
{"formula": "Sr2MnPt3Sn4", "space_group": "P-4m2", "property": "magnetocrystalline anisotropy and orbital moments", "method": {"name": "r²SCAN with spin–orbit coupling, in the projected form, by second variation, summed by tetrahedra", "program": "dft", "known_error": "On 20 ferromagnetic metals in our tests, given their measured structures and orders, it had the measured easy direction for 16 and the anisotropy constant within a factor of two for 10, but another order can reverse its sign. r²SCAN has no unique form for spins that can tilt. On 60 random magnets with small cells, in the DFT code but with smearing, older PAW data and coarser k-meshes, the spin–orbit part in its multicollinear form, which we trust less, differed from the projected form's by a median of 21%, and had the other sign for 6. In the projected form, second variation came within 10% of self-consistent runs for 56 of the 58 of those that had both."}, "notes": ["These values belong to the calculated collinear order, which may well not be the real one, and another order would have others.", "With so heavy an element, second variation can be a third off a self-consistent result.", "The anisotropy is for 0 K, and includes the dipolar energy. We haven't tested the orbital moments against measurements.", "An element's sites are numbered as they come in the structure.", "The remaining notes are on the crystal's structure and ground state.", "r²SCAN can give a metal moments that are too large, or that the real one lacks, and can choose the wrong order."], "caution": "Some of these results are doubtful; see the notes after them.", "values": {"anisotropy_constant_MJ_per_m3": 0.12, "anisotropy_energy_meV_per_magnetic_atom": 0.18, "easy_axis": "c", "direction_is_clear_of_the_k_point_error": false, "spin_magnetisation_T": 0.19, "orbital_moments_μB": {"spins along c": {"Mn": 0.009, "Pt1": -0.007, "Sn3": -0.003}, "spins along a": {"Mn": 0.007, "Pt1": -0.007, "Sn3": -0.002}}}, "structure": {"cell": {"a": 4.591, "c": 11.092}, "sites": [["Sr", "2g", 0, 0.5, 0.2479], ["Mn", "1a", 0, 0, 0], ["Pt", "1b", 0.5, 0.5, 0], ["Pt", "2g", 0, 0.5, 0.6259], ["Sn", "1c", 0.5, 0.5, 0.5], ["Sn", "1d", 0, 0, 0.5], ["Sn", "2g", 0, 0.5, 0.8673]], "relaxed_in": "r²SCAN", "starting_structure": "a calculated one from the Alexandria database"}, "ground_state": {"method": "r²SCAN", "program": "dft", "energy_above_hull_meV_per_atom": 53, "magnetic_order": "ferromagnetic", "kind_of_order_is_decided_in_this_method": false}, "notes_on_the_results": {"notes": ["Spin–orbit coupling is added to the collinear state by second variation. In r²SCAN the spin moments within atomic spheres are Mn 4.04, Sn3 −0.08 μB.", "The easy axis comes out as c. Spins at right angles to it, along a, cost 0.178 meV per magnetic atom more, so K = 0.122 MJ/m³, to within about 0.187 from the k-points and how they are summed. K is too near its error, so which direction is easier isn't settled.", "In meV per magnetic atom, the energy along a less that along c is made of +0.251 from spin–orbit coupling in second variation with smearing, −0.035 from removing the smearing and −0.037 from the dipolar fields between the atoms (without a sample's shape). Half the change in each element's spin–orbit energy is Sr +0.031, Mn +0.216, Pt +0.228, Sn −0.246. That splits what two elements cause together equally between them, and would add up to the first part if second order were exact.", "Orbital moments are means over a site's atoms, projected on orthogonalised (Löwdin) atomic orbitals, in second variation, and positive where parallel to the atom's spin.", "The anisotropy field 2|K|/M would be 1.61 T and the hardness 2.05, but no field, magnetic hardness or energy product is given as a value, since K's sign isn't settled.", "The dipolar part is summed over the spin density of the run without spin–orbit coupling. It leaves out each atom's field on itself, taking an atom to be all the points that lie nearest to it.", "In its projected form, r²SCAN sees the spin density only along the direction that is being tested, so a tilt of the spins away from that direction has no exchange field.", "The finest k-mesh has 5,832 points. The directions' energies are summed on it by tetrahedra, which have no smearing but converge more slowly with the k-mesh. The density, the spin and orbital moments and the elements' shares have a Gaussian smearing of 0.1 eV. The PAW data and the cutoff, of 627 eV, are the defaults of the DFT code.", "The remaining notes are on the crystal's structure and ground state.", "The magnetic order is undecided, since the lowest states are too close to rank with confidence."]}, "run_times": {"this_property": ["r²SCAN single point (10 atoms, 216 k-points, spin-polarised): 95 s on 4 vCPUs (Intel Xeon).", "NumPy and SciPy, dipolar sum over the spin density: 13 s on 4 vCPUs (Intel Xeon).", "r²SCAN single point with force-theorem magnetic anisotropy, continued from the converged state, 2 runs (10 atoms, 216 k-points, spin-polarised): 10 min (1,728-point k-mesh for the non-self-consistent bands) and 22 min (5,832-point k-mesh for the non-self-consistent bands) on 4 vCPUs (Intel Xeon).", "Together these used 2.3 vCPU-hours."]}}